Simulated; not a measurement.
{"formula": "Mg3HgSe4", "space_group": "Pmn2_1", "property": "second-order optical susceptibility", "method": {"name": "r²SCAN perturbation theory to third order, for the electrons at low frequency with the ions held, on the structure from r²SCAN+rVV10", "program": "The DFT code, with our own scripts for the figures over directions", "known_error": "In our tests on 17 crystals with gaps over 1.5 eV in r²SCAN, a main entry was typically 15% from the one measured with infrared light and at worst 3 times it, in NaNO₂, and small entries were far rougher."}, "notes": ["The response has local fields but no excitons, and keeps r²SCAN's own gap, which is about 2.1 eV on its k-mesh, though a mesh can miss the band edges.", "d is half of χ⁽²⁾, in Voigt's notation with x, y and z along a, b and c. Symmetry, and Kleinman's at low frequency, gives the entries that aren't listed, and all change sign in the inverted crystal.", "A powder's d is Kurtz and Perry's root mean square over orientations, which ignores phase matching. The largest d is a size, without its sign.", "The tests that give the known error had no compound of Hg.", "The values leave out spin–orbit coupling.", "The remaining notes are on the crystal's structure and ground state.", "The gap in r²SCAN+rVV10 is typically 20 to 30% too narrow, by our tests."], "values": {"powder_d_pm_per_V": 8.56, "largest_d_with_pump_and_harmonic_polarised_alike_pm_per_V": 16.1, "light_polarised_for_that_d": "along c", "d_pm_per_V": {"d33": 16.1, "d31": -7.98, "d32": -7.39}, "refractive_indices_for_light_polarised": {"along a": 2.281, "along b": 2.254, "along c": 2.285}, "miller_ratio_pm_per_V": 0.118}, "structure": {"cell": {"a": 8.466, "b": 7.33, "c": 6.896}, "sites": [["Mg", "2a", 0, 0.1674, 0], ["Mg", "4b", 0.2496, 0.3337, 0.4996], ["Hg", "2a", 0, 0.833, 0.5028], ["Se", "2a", 0, 0.1767, 0.372], ["Se", "2a", 0, 0.8342, 0.8905], ["Se", "4b", 0.2425, 0.3378, 0.8718]], "relaxed_in": "r²SCAN+rVV10", "starting_structure": "a calculated one from the Alexandria database"}, "ground_state": {"method": "r²SCAN+rVV10", "program": "dft", "energy_above_hull_meV_per_atom": 30, "magnetic_order": "none"}, "notes_on_the_results": {"notes": ["Miller's ratio is the powder's d over the cube of the mean linear susceptibility. The run bounds its own numerical error at 0.01 pm/V in an entry of d."]}, "run_times": {"this_property": ["r²SCAN DFPT Raman tensors and χ⁽²⁾ with their ground state (16 atoms, 48 k-points, 150-point k-mesh for the density and further k-points of its own for the field's response): 9.7 min on 16 vCPUs (AMD EPYC)."]}}